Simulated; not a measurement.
{"formula": "SnTe2", "space_group": "P-3m1", "property": "plasma frequency and Fermi velocity", "method": {"name": "r²SCAN+rVV10", "program": "The DFT code and BoltzTraP2 26.3.1", "known_error": "In our tests on 28 metals, its plasma frequencies missed the measured ones by 13% in the median and were mostly too high, most of all in the magnets Fe and FeSn, at 1.7 and 2.6 times the measured."}, "notes": ["BoltzTraP2 interpolated the bands from 656 irreducible k-points. The sums over the Fermi surface are at 300 K, without spin–orbit coupling. The plasma frequency is Drude's, unscreened. All electrons are taken to have one mean free path λ, which isn't calculated. Correlations that make electrons heavier are left out."], "caution": "The crystal's structure or ground state is in some doubt; see the notes after the results.", "structure": {"cell": {"a": 4.14, "c": 6.513}, "sites": [["Sn", "1a", 0, 0, 0], ["Te", "2d", "1/3", "2/3", 0.2678]], "relaxed_in": "r²SCAN+rVV10", "starting_structure": "a calculated one from the Alexandria database"}, "values": {"plasma_frequency_eV": 2.19, "rms_fermi_velocity_1e5_m_per_s": 4.35, "resistivity_times_mean_free_path_1e-16_ohm_m2": 49.1, "lowest_plasma_frequency_eV": 2.02, "highest_plasma_frequency_eV": 2.48, "resistivity_times_mean_free_path_along_best_axis_1e-16_ohm_m2": 37.0, "resistivity_times_mean_free_path_along_worst_axis_1e-16_ohm_m2": 58.6}, "ground_state": {"method": "r²SCAN+rVV10", "program": "dft", "energy_above_hull_meV_per_atom": 50, "magnetic_order": "none"}, "notes_on_the_results": {"notes": ["The plasma frequency is 2.02 eV in the ab plane and 2.48 along c, with a root mean square of 2.19.", "The resistivity times λ is 58.6 × 10⁻¹⁶ Ω m² in the ab plane and 37.0 along c, with a harmonic mean of 49.1.", "The remaining notes are on the crystal's structure and ground state.", "The crystal's relaxation moved far from the starting structure.", "Another structure of this formula, one built by analogy with a form of SnS₂, in space group P6_3mc, lies 8 meV per atom below the crystal."]}, "run_times": {"this_property": ["r²SCAN+rVV10 single point with band energies, 4 runs (3 atoms, 450 k-points): from 7 s (bands at 94 k-points) to 12 s (bands at 320 k-points) on 4 vCPUs (AMD EPYC), summing to 40 s.", "r²SCAN+rVV10 single point with band energies (3 atoms, 450 k-points, bands at 656 k-points): 8 s on 16 vCPUs (AMD EPYC).", "BoltzTraP2, band interpolation and Boltzmann transport, 3 runs (3 atoms, 4 bands): from 5 s (244 irreducible k-points) to 8 s (656 irreducible k-points) on 4 vCPUs (AMD EPYC), summing to 19 s.", "Together these used 6.1 vCPU-minutes."]}}